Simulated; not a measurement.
{"material": "amorphous Ga₀.₉Zn₀.₁O₁.₄₅ on Si", "family": "amorphous insulators on silicon, germanium and other cubic channels", "design": {"channel": "Si", "host": "Ga", "guest": "Zn", "share": 0.1, "nitrogen": 0}, "what": "one cell of amorphous Ga₀.₉Zn₀.₁O₁.₄₅", "formula": "Ga46Zn5O74", "method": "Quenched from the melt with the learned potential PET-MAD, which also gave the vibrations, and relaxed with its cell in r²SCAN (our DFT code). The gap with vibrations is from one snapshot, so its difference from the gap at rest is noisy. A gap is at Γ. It passes over one filled level for every 20 anions, and up to as many empty ones that are spread over fewer than ten atoms. The optical permittivity is from r²SCAN in VASP.", "check_against_measurements": {"summary": "This method failed its check, against internal photoemission from one group on 12 channels and photoemission from seven groups on silicon. Between channels, a change in the insulator's conduction edge over the channel's valence edge was 0.68 eV off (root mean square), where 0.5 was allowed and predicting no change gives 0.70. A change of insulator was 0.69 eV off for electrons, against 0.64, and 0.87 for holes, against 0.92. Without silica, both were about twice as far off as predicting no change. Against internal photoemission, the conduction edges of insulators other than silica lay 0.5 eV too low on silicon, on average, and 0.5 eV too high on germanium. Barriers for holes were 0.7 eV too high on average, and Al₂O₃'s and HfO₂'s on silicon 0.9 to 2.3 eV too high. Nine of the alloy channels weren't compared, SiGe among them. The channel's gap, which the barrier for electrons subtracts, is unchecked, as are the density, the permittivity and the bonds.", "properties": {}}, "caveats": ["By our own rule, a cell is partly crystallised if its cations' strongest Bragg peak is over half a perfect crystal's. Glassy ones have 0.15 to 0.4 of it, and some lie between.", "The hybrid's gaps of these glasses can miss those of real films by about 2 eV either way. Silica's is 9.9 eV against a measured 8.9 (Afanas'ev and Stesmans, 2000)."], "quench_ps": 14.4, "partly_crystallised": false, "density_g_cm3": 5.023, "optical_permittivity_zz": 3.454, "gap_ev": {"r2scan": 2.448, "hse06": 3.622, "dielectric_dependent_pbe0": 4.755, "dielectric_dependent_pbe0_with_vibrations": 4.579}, "cations": {"Ga": {"anions_around": 4.413, "median_bond_angstrom": 1.879}, "Zn": {"anions_around": 4.4, "median_bond_angstrom": 2.023}}, "largest_force_left_ev_angstrom": 0.047, "structure_from_learned_potential": {"lattice_angstrom": [[11.604, 0.0, 0.0], [0.0, 11.604, 0.0], [0.0, 0.0, 11.604]], "sites_fractional": [["Ga", 0.8615, 0.8951, 0.0819], ["O", 0.8106, 0.6544, 0.6109], ["O", 0.3586, 0.4893, 0.1979], ["O", 0.0638, 0.1783, 0.6213], ["Ga", 0.7152, 0.8591, 0.8656], ["O", 0.9871, 0.624, 0.0568], ["O", 0.0943, 0.7832, 0.8642], ["Ga", 0.4416, 0.6264, 0.2215], ["Zn", 0.3717, 0.6797, 0.9562], ["Zn", 0.4553, 0.3985, 0.3145], ["Ga", 0.4639, 0.795, 0.444], ["O", 0.865, 0.3936, 0.6456], ["O", 0.8497, 0.5427, 0.8558], ["Ga", 0.9221, 0.9222, 0.5148], ["O", 0.7077, 0.004, 0.801], ["Ga", 0.1425, 0.8717, 0.1653], ["O", 0.5486, 0.1627, 0.703], ["O", 0.2098, 0.7469, 0.1013], ["O", 0.3883, 0.0723, 0.3234], ["O", 0.6683, 0.6539, 0.9944], ["O", 0.3537, 0.1837, 0.5659], ["Ga", 0.2195, 0.8781, 0.8252], ["O", 0.6365, 0.7743, 0.7658], ["Ga", 0.2201, 0.701, 0.3578], ["O", 0.4576, 0.9417, 0.7236], ["Ga", 0.0289, 0.0506, 0.7168], ["O", 0.1814, 0.8545, 0.3256], ["O", 0.99, 0.8796, 0.1584], ["Ga", 0.2041, 0.4327, 0.2413], ["O", 0.3587, 0.9054, 0.4899], ["Ga", 0.1468, 0.3018, 0.6895], ["Ga", 0.6931, 0.2223, 0.3011], ["O", 0.9588, 0.3249, 0.0558], ["Ga", 0.6579, 0.6824, 0.6457], ["Ga", 0.1663, 0.1454, 0.1378], ["O", 0.4209, 0.2784, 0.0418], ["Ga", 0.6217, 0.1865, 0.5565], ["Ga", 0.9993, 0.5671, 0.2075], ["O", 0.6387, 0.3709, 0.0321], ["O", 0.3924, 0.0758, 0.9032], ["Ga", 0.4406, 0.7854, 0.7168], ["Ga", 0.7201, 0.8114, 0.3309], ["Ga", 0.8873, 0.5452, 0.7069], ["O", 0.964, 0.2859, 0.4029], ["O", 0.7986, 0.2891, 0.2058], ["Ga", 0.6344, 0.0405, 0.0791], ["O", 0.0341, 0.1451, 0.2144], ["Ga", 0.1197, 0.6834, 0.9923], ["O", 0.2714, 0.2407, 0.214], ["Ga", 0.4191, 0.1845, 0.1835], ["O", 0.9468, 0.5228, 0.4729], ["O", 0.7926, 0.5091, 0.1089], ["O", 0.194, 0.4231, 0.0615], ["O", 0.787, 0.273, 0.9004], ["Zn", 0.4237, 0.0344, 0.5864], ["O", 0.0585, 0.3522, 0.8152], ["Ga", 0.0893, 0.3385, 0.9707], ["O", 0.7948, 0.0349, 0.0378], ["Ga", 0.6112, 0.7755, 0.079], ["O", 0.2193, 0.5986, 0.897], ["O", 0.4677, 0.5145, 0.4331], ["O", 0.3789, 0.7084, 0.3403], ["Ga", 0.257, 0.1435, 0.865], ["O", 0.1719, 0.0994, 0.4152], ["Ga", 0.3704, 0.9699, 0.0245], ["O", 0.7339, 0.8291, 0.1738], ["Ga", 0.4806, 0.5092, 0.7543], ["Ga", 0.1621, 0.667, 0.7636], ["O", 0.5729, 0.0523, 0.4928], ["O", 0.608, 0.1366, 0.9457], ["O", 0.876, 0.6255, 0.2856], ["O", 0.9244, 0.1227, 0.8065], ["O", 0.4745, 0.0405, 0.1231], ["O", 0.6898, 0.6652, 0.3864], ["O", 0.6605, 0.0725, 0.2441], ["O", 0.9989, 0.9141, 0.6456], ["O", 0.4445, 0.6527, 0.8019], ["O", 0.1644, 0.1941, 0.9839], ["O", 0.2171, 0.6135, 0.4954], ["O", 0.2852, 0.3847, 0.3804], ["O", 0.5419, 0.3219, 0.5518], ["Zn", 0.9011, 0.2964, 0.7815], ["Ga", 0.5473, 0.2836, 0.9388], ["O", 0.6115, 0.5307, 0.6552], ["Ga", 0.8453, 0.6465, 0.4506], ["Ga", 0.4246, 0.2838, 0.6739], ["Ga", 0.8012, 0.352, 0.045], ["O", 0.044, 0.4169, 0.2418], ["O", 0.2331, 0.9979, 0.1153], ["O", 0.0453, 0.5975, 0.6821], ["Ga", 0.9603, 0.2809, 0.2274], ["Ga", 0.8545, 0.3673, 0.4844], ["O", 0.8355, 0.7993, 0.9534], ["O", 0.1657, 0.4004, 0.57], ["O", 0.2802, 0.2629, 0.7678], ["O", 0.4631, 0.7359, 0.11], ["O", 0.4519, 0.5238, 0.9857], ["O", 0.5693, 0.8658, 0.3456], ["O", 0.9111, 0.0534, 0.4439], ["O", 0.534, 0.2626, 0.2733], ["O", 0.2685, 0.778, 0.7079], ["Ga", 0.7895, 0.1128, 0.8922], ["Ga", 0.7346, 0.5452, 0.2689], ["O", 0.7297, 0.4534, 0.4122], ["O", 0.6029, 0.9028, 0.9856], ["Ga", 0.6017, 0.5208, 0.0485], ["O", 0.5828, 0.5457, 0.2096], ["Ga", 0.3197, 0.4816, 0.5079], ["O", 0.1472, 0.5954, 0.2695], ["Ga", 0.2667, 0.9787, 0.3844], ["Ga", 0.8357, 0.6281, 0.9859], ["Ga", 0.597, 0.4627, 0.5102], ["Ga", 0.54, 0.0241, 0.3416], ["O", 0.5179, 0.7384, 0.578], ["O", 0.3382, 0.8492, 0.9292], ["O", 0.8466, 0.8136, 0.4334], ["O", 0.7391, 0.2329, 0.4567], ["O", 0.4994, 0.3602, 0.8097], ["Ga", 0.3499, 0.4208, 0.0448], ["O", 0.373, 0.4478, 0.6522], ["Ga", 0.085, 0.5306, 0.5417], ["O", 0.1701, 0.0244, 0.7964], ["Ga", 0.0287, 0.1527, 0.4595], ["Ga", 0.5431, 0.0464, 0.8133], ["Zn", 0.2881, 0.2213, 0.4194]]}, "structure_after_r2scan": {"lattice_angstrom": [[11.58, 0.078, -0.142], [0.078, 12.127, 0.078], [-0.142, 0.078, 11.11]], "sites_fractional": [["Ga", 0.8614, 0.8952, 0.0825], ["O", 0.7977, 0.6625, 0.6195], ["O", 0.3707, 0.4849, 0.1843], ["O", 0.0552, 0.1864, 0.6104], ["Ga", 0.7071, 0.8686, 0.8569], ["O", 0.9819, 0.6351, 0.0568], ["O", 0.0925, 0.7887, 0.8961], ["Ga", 0.4638, 0.599, 0.2496], ["Zn", 0.384, 0.6902, 0.951], ["Zn", 0.4564, 0.3713, 0.3225], ["Ga", 0.4606, 0.7932, 0.4369], ["O", 0.85, 0.3909, 0.6496], ["O", 0.857, 0.5475, 0.8458], ["Ga", 0.9155, 0.9372, 0.4998], ["O", 0.6975, 0.0067, 0.7937], ["Ga", 0.134, 0.8918, 0.1878], ["O", 0.5442, 0.168, 0.7074], ["O", 0.2091, 0.7669, 0.1434], ["O", 0.3733, 0.0315, 0.3481], ["O", 0.7042, 0.6463, 0.0252], ["O", 0.3637, 0.1849, 0.5549], ["Ga", 0.2041, 0.8872, 0.8441], ["O", 0.6429, 0.7481, 0.8031], ["Ga", 0.2196, 0.6997, 0.3153], ["O", 0.4574, 0.9431, 0.7281], ["Ga", 0.0234, 0.0642, 0.7092], ["O", 0.1677, 0.847, 0.3507], ["O", 0.9836, 0.9041, 0.1751], ["Ga", 0.2096, 0.4415, 0.2273], ["O", 0.3565, 0.8789, 0.5234], ["Ga", 0.1375, 0.3056, 0.6749], ["Ga", 0.702, 0.2005, 0.3003], ["O", 0.9592, 0.3135, 0.0453], ["Ga", 0.6473, 0.681, 0.6618], ["Ga", 0.1756, 0.1465, 0.1457], ["O", 0.4454, 0.2936, 0.02], ["Ga", 0.6055, 0.1895, 0.5523], ["Ga", 0.9795, 0.5475, 0.2], ["O", 0.6563, 0.3984, 0.0097], ["O", 0.3844, 0.0765, 0.9111], ["Ga", 0.4086, 0.7995, 0.6915], ["Ga", 0.7127, 0.8116, 0.3327], ["Ga", 0.8907, 0.5431, 0.6878], ["O", 0.9518, 0.2904, 0.4027], ["O", 0.8013, 0.2575, 0.1934], ["Ga", 0.6382, 0.0305, 0.0823], ["O", 0.057, 0.168, 0.2445], ["Ga", 0.1277, 0.6899, 0.0312], ["O", 0.3012, 0.216, 0.2133], ["Ga", 0.4426, 0.1958, 0.1462], ["O", 0.9429, 0.5451, 0.5151], ["O", 0.8333, 0.4749, 0.1571], ["O", 0.2079, 0.408, 0.051], ["O", 0.7642, 0.2628, 0.8959], ["Zn", 0.4272, 0.036, 0.583], ["O", 0.052, 0.3488, 0.8072], ["Ga", 0.0933, 0.3331, 0.9661], ["O", 0.7952, 0.0292, 0.034], ["Ga", 0.6212, 0.7695, 0.0749], ["O", 0.2288, 0.6161, 0.9305], ["O", 0.4674, 0.5131, 0.4122], ["O", 0.3819, 0.7088, 0.3268], ["Ga", 0.2521, 0.1452, 0.8592], ["O", 0.1715, 0.0821, 0.4373], ["Ga", 0.3635, 0.974, 0.0368], ["O", 0.7365, 0.8342, 0.1728], ["Ga", 0.4682, 0.5154, 0.7598], ["Ga", 0.1615, 0.6799, 0.7901], ["O", 0.5716, 0.0565, 0.4885], ["O", 0.6023, 0.1344, 0.954], ["O", 0.8855, 0.6275, 0.3004], ["O", 0.918, 0.1298, 0.8048], ["O", 0.4748, 0.0409, 0.1352], ["O", 0.6872, 0.6669, 0.379], ["O", 0.6647, 0.0589, 0.2491], ["O", 0.9863, 0.9337, 0.6422], ["O", 0.4201, 0.664, 0.778], ["O", 0.164, 0.193, 0.9859], ["O", 0.2186, 0.609, 0.4682], ["O", 0.2881, 0.3755, 0.3671], ["O", 0.5348, 0.3268, 0.5345], ["Zn", 0.8919, 0.2941, 0.7832], ["Ga", 0.5876, 0.2903, 0.9146], ["O", 0.5991, 0.5362, 0.6591], ["Ga", 0.8446, 0.6613, 0.4594], ["Ga", 0.4194, 0.2909, 0.6675], ["Ga", 0.8036, 0.3521, 0.0514], ["O", 0.0524, 0.412, 0.2371], ["O", 0.223, 0.0014, 0.1189], ["O", 0.0611, 0.6022, 0.7009], ["Ga", 0.9603, 0.289, 0.2269], ["Ga", 0.8369, 0.3495, 0.4915], ["O", 0.8383, 0.8129, 0.943], ["O", 0.1581, 0.4114, 0.5612], ["O", 0.2736, 0.2621, 0.7591], ["O", 0.4886, 0.6946, 0.1033], ["O", 0.4602, 0.5232, 0.9481], ["O", 0.5638, 0.8667, 0.342], ["O", 0.9085, 0.0589, 0.4156], ["O", 0.543, 0.2478, 0.2679], ["O", 0.2438, 0.7953, 0.7178], ["Ga", 0.7845, 0.1084, 0.8875], ["Ga", 0.7449, 0.5416, 0.2788], ["O", 0.7291, 0.453, 0.4234], ["O", 0.5986, 0.9007, 0.9892], ["Ga", 0.5991, 0.5343, 0.0406], ["O", 0.5978, 0.5229, 0.2088], ["Ga", 0.3085, 0.4758, 0.4931], ["O", 0.1473, 0.5878, 0.2324], ["Ga", 0.2544, 0.9565, 0.421], ["Ga", 0.8506, 0.655, 0.9533], ["Ga", 0.5929, 0.4665, 0.513], ["Ga", 0.5295, 0.0182, 0.3325], ["O", 0.5248, 0.7494, 0.5792], ["O", 0.3315, 0.8546, 0.9472], ["O", 0.8377, 0.822, 0.4393], ["O", 0.7345, 0.2264, 0.4633], ["O", 0.5063, 0.3626, 0.7938], ["Ga", 0.3637, 0.4259, 0.0269], ["O", 0.3696, 0.449, 0.6436], ["Ga", 0.0956, 0.5505, 0.55], ["O", 0.1617, 0.029, 0.7999], ["Ga", 0.0286, 0.1531, 0.4331], ["Ga", 0.5321, 0.0514, 0.8186], ["Zn", 0.298, 0.1904, 0.3952]]}, "run_times": ["r²SCAN and HSE06 on the channel's crystal in our DFT code (8 atoms): 26 s on 16 vCPUs (Intel Xeon).", "melt, quench and vibrations of the glass with PET-MAD, 6 runs (125 atoms): 3,439 to 6,053 s each on 4 vCPUs (AMD EPYC).", "r²SCAN relaxation of the glass in our DFT code, 6 runs (125 atoms): 181 to 2,548 s each on 16 vCPUs (AMD EPYC, Intel Xeon).", "levels of the glass in our DFT code, once with HSE06 and twice with dielectric-dependent PBE0, 6 runs (125 atoms): 420 to 865 s each on 16 vCPUs (AMD EPYC, Intel Xeon).", "melt and quench of the insulator on the channel with PET-MAD, 10 runs (241 atoms): 1,138 to 1,603 s each on 16 vCPUs (AMD EPYC).", "r²SCAN relaxation of the stack in our DFT code, 10 runs (241 atoms): 120 to 418 s each on 16 vCPUs (AMD EPYC, Intel Xeon)."]}